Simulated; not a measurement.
{"formula": "HgZn(SCN)4", "space_group": "I-4", "property": "electric field gradients and quadrupole couplings", "method": {"name": "r²SCAN", "program": "dft", "known_error": "These runs use's own PAW data, which differ from the ground state's."}, "notes": ["The gradients are for atoms at rest. Vzz is the tensor's principal value of largest size. A coupling is the size of eQVzz/h, for the isotope's tabulated quadrupole moment Q (Stone, IAEA, INDC(NDS)-0833, 2021).", "Spin–orbit coupling is left out, which can move the gradients at and beside Hg. In our tests it moved some heavy elements' by next to nothing, and Bi's in Bi₂Se₃ by over half.", "We haven't compared a gradient at Hg with measurement, so the known error doesn't cover it.", "The remaining notes are on the crystal's structure and ground state.", "The gap in r²SCAN is typically 20 to 30% too narrow, by our tests."], "structure": {"cell": {"a": 11.131, "c": 4.587}, "sites": [["Hg", "2a", 0, 0, 0], ["Zn", "2c", 0, 0.5, 0.25], ["C", "8g", 0.0743, 0.2763, 0.8867], ["N", "8g", 0.0447, 0.3617, 0.0146], ["S", "8g", 0.1185, 0.1586, 0.7016]], "relaxed_in": "r²SCAN", "starting_structure": "a measured one from the Crystallography Open Database"}, "values": {"sites": {"Hg": {"Vzz_1e21_V_per_m2": 8.98, "asymmetry": 0.0, "Vzz_axis": "along c", "isotope": "201Hg", "quadrupole_coupling_size_MHz": 84.0, "highest_NQR_line_MHz": 42.0}, "Zn": {"Vzz_1e21_V_per_m2": 1.12, "asymmetry": 0.0, "isotope": "67Zn", "quadrupole_coupling_size_MHz": 3.31, "highest_NQR_line_MHz": 0.992}, "C": {"Vzz_1e21_V_per_m2": -3.62, "asymmetry": 0.01}, "N": {"Vzz_1e21_V_per_m2": -2.86, "asymmetry": 0.68, "isotope": "14N", "quadrupole_coupling_size_MHz": 1.41, "highest_NQR_line_MHz": 1.3}, "S": {"Vzz_1e21_V_per_m2": 19.9, "asymmetry": 0.74, "isotope": "33S", "quadrupole_coupling_size_MHz": 33.4, "highest_NQR_line_MHz": 18.2}}}, "ground_state": {"method": "r²SCAN", "program": "dft", "energy_above_hull_meV_per_atom": 274, "magnetic_order": "none"}, "run_times": {"this_property": ["r²SCAN single point with electric field gradients (14 atoms, 160 k-points): 30 s on 4 vCPUs (Intel Xeon)."]}}